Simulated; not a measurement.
{"formula": "Ge5As2Te8", "space_group": "P-3m1", "property": "vacancy", "of": {"defect": "Ge vacancy", "site": ["Ge", "2d", "1/3", "2/3", 0.7424], "charge": 0}, "method": {"name": "r²SCAN+rVV10 supercell, relaxed in a fixed cell", "program": "dft", "known_error": "In 25 pure metals the vacancy's energy was 0.3 eV from the measured one on average and up to 1.1 eV off; no alloy or metallic compound was checked, and of magnetic compounds only two oxides, whose O vacancies were 0.3 and 0.9 eV too high."}, "notes": ["It is in a supercell of 105 atoms that repeats every 11.0 Å.", "An element's sites are numbered in the order in which the structure lists them.", "The values leave out spin–orbit coupling."], "caution": "Some of these results are doubtful; see the notes after them.", "structure": {"cell": {"a": 4.149, "c": 27.005}, "sites": [["Ge", "1a", 0, 0, 0], ["Ge", "2d", "1/3", "2/3", 0.1286], ["Ge", "2d", "1/3", "2/3", 0.7424], ["As", "2c", 0, 0, 0.3884], ["Te", "2c", 0, 0, 0.1922], ["Te", "2d", "1/3", "2/3", 0.3201], ["Te", "2d", "1/3", "2/3", 0.5552], ["Te", "2d", "1/3", "2/3", 0.9359]], "relaxed_in": "r²SCAN+rVV10", "starting_structure": "a calculated one from the Materials Project"}, "values": {"formation_energy_with_its_atom_put_in_its_element_eV": -0.38, "the_same_with_no_atom_moved_eV": 0.34, "element_as": "Ge (space group Fd-3m)", "change_of_net_moment_muB": 0.0}, "ground_state": {"method": "r²SCAN+rVV10", "program": "dft", "energy_above_hull_meV_per_atom": 37, "magnetic_order": "none"}, "notes_on_the_results": {"notes": ["Another defect let the crystal relax to a form that is 7 meV per atom lower, so the crystal is unstable at 0 K, and these numbers are for the undistorted form.", "Of the sites that DFT relaxed, the cheapest is Ge3. Since its energy is below zero, the perfect crystal would give up some Ge to the element.", "Relaxing moves the nearest atoms: 6 Te by under 0.01 Å on average.", "The defect shifts the Fermi level of so small a cell, so the energy can lie 0.5 eV above a lone defect's.", "The vacancy is set against the supercell relaxed without it, which lies 0.03 eV above the undistorted crystal. A learned potential (PET-OMat) gave DFT its first guesses. It finds the crystal itself ready to distort, which may be its own error, so it didn't look for other minima, and one may be lower. Also relaxed: Ge2, 0.25 eV higher (its largest move is Ge's 0.20 Å); Ge1, 0.35 eV higher (its largest move is Ge's 0.19 Å). That comparison is only on the relaxation's coarser k-points.", "The remaining notes are on the crystal's structure and ground state.", "Learned potentials relaxed some other structures of this formula and put them higher, and DFT didn't calculate them, so one may still be lower.", "The ground state's bands, in r²SCAN+rVV10, touch or overlap only slightly, and that functional can close a real gap."]}, "run_times": {"this_property": ["The learned potential PET-OMat, relaxations of a supercell with a vacancy (104 atoms, 3 defect positions): 42 s on 16 vCPUs (Intel Xeon).", "r²SCAN+rVV10 relaxation in a fixed cell, 4 runs (9 k-points): from 98 s (104 atoms, 6 steps) to 4.5 min (105 atoms, 10 steps) on 16 vCPUs (AMD EPYC), summing to 14 min.", "r²SCAN+rVV10 single point, 13 runs: from 17 s (15 atoms, 63 k-points) to 3.0 min (104 atoms, 9 k-points, spin-polarised) on 16 vCPUs (AMD EPYC), summing to 23 min.", "Together these used 10 vCPU-hours.", "Its runs, timed or not, include those on the perfect crystal, but not any shared ones behind its element's energy."]}}